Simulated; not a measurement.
{"formula": "Pd2AgAu5", "space_group": "Pbam", "property": "optical response and colour of a metal", "method": {"name": "r²SCAN", "program": "dft", "known_error": "In our tests on 21 metals, its reflectance near 633 nm missed the measured one by 4 percentage points in the median, but by 19 to 28 in copper, TiN and AuAl₂, and in an earlier test by 38 in VN."}, "notes": ["The spectrum is that of independent particles, without local fields or spin–orbit coupling. The free electrons' damping isn't calculated, but taken as 0.1 eV. The transitions between bands are smeared by 0.1 eV, and their lifetimes, which would smooth peaks and dips, are left out.", "A reflectance is a flat surface's at normal incidence, and the colour is that of its mirror reflection in daylight. They and ε are means over polarisations. The film is free-standing and has that mean ε, and the sunlight is AM1.5G. The sphere is far smaller than the wavelength, and a value for a range is a mean over photon energy. The dip is the lowest clear local minimum from 390 to 750 nm, and its place is only rough.", "r²SCAN puts the filled d bands of Au too high, so any transitions from them begin too low, in a true metal by some tenths of an eV.", "The lowest plasmon is taken as the first energy at which ε₁ rises through zero with an ε₂ under 2, or under 5 if that zero is sharp. The strongest peak of energy loss can lie far higher. Over 8 eV ε₁ often grazes zero, so the plasmon can be many eV wide, and another zero could have counted. Its energy hasn't been tested against measurement."], "structure": {"cell": {"a": 5.752, "b": 11.528, "c": 4.05}, "sites": [["Pd", "4g", 0.2489, 0.3748, 0], ["Ag", "2b", 0, 0, 0.5], ["Au", "2d", 0, 0.5, 0.5], ["Au", "4g", 0.2498, 0.1243, 0], ["Au", "4h", -0.0003, 0.751, 0.5]], "relaxed_in": "r²SCAN", "starting_structure": "a calculated one from the Alexandria database"}, "values": {"unscreened_plasma_energy_of_free_electrons_eV": 6.42, "least_unscreened_plasma_energy_over_polarisations_eV": 6.29, "polarisation_of_plasmon_and_onset": "none, as they are those of the mean ε", "lowest_plasmon_eV": 21.52, "interband_onset_eV": null, "reflectance_percent": {"450 nm": 53, "550 nm": 51, "633 nm": 61, "650 nm": 62}, "permittivity_at_633_nm": {"ε1": -7.4, "ε2": 13}, "dip_in_reflectance": {"wavelength_nm": 500, "reflectance_percent": 49}, "interband_ε2": {"0.5 eV": 26, "0.75 eV": 9.7, "1 eV": 12, "1.25 eV": 19, "1.5 eV": 18, "2 eV": 12, "3 eV": 12, "5 eV": 4.9}, "plasmonic_quality_−ε1/ε2_at_633_nm": 0.59, "colour_CIELAB": {"L*": 78, "a*": 7, "b*": 1, "C*": 7}, "sunlight_absorbed_by_an_opaque_piece_percent": 34, "daylight_through_a_10_nm_film_percent": 34, "width_of_hyperbolic_range_eV": 0.0, "absorption_of_a_small_sphere_in_water_um2_per_um3": {"400 to 700 nm": 20, "700 to 1350 nm": 5.5}, "mean_interband_ε2_from_800_to_2500_nm": 15}, "ground_state": {"method": "r²SCAN", "program": "dft", "energy_above_hull_meV_per_atom": 3, "magnetic_order": "none"}, "notes_on_the_results": {"notes": ["The free electrons' plasma energy is 6.42 eV (6.4 along a, 6.3 along b and 6.6 along c). The mean ε₁ first rises through zero at 5.66 eV, but with an ε₂ of 4.4 that is too damped to count as a plasmon. With such a loss a zero counts only if its width is under a fifth of its energy, and this one's width is more than that energy. The lowest zero that is sharp, or has little loss, is the plasmon at 21.52 eV.", "Up to 8 eV, the mean ε₂ of the transitions between bands has a local peak of 19 at 1.3 eV. It is already over 1 at 0.3 eV, the lowest energy that is looked at, so no onset is given. A clear window, in which it stays under 1 just above the plasmon, is looked for only where the plasmon lies under 5 eV.", "At 633 nm, depending on the polarisation, it reflects 61% along a, 62% along b and 60% along c, a contrast of 2 points.", "The absorption of a small sphere of it in water has no strong, clear peak between 0.5 and 5 eV, but rises to 80 μm² per μm³ by 5 eV. The sphere's plasmon needs ε₁ near −3.5 and a small ε₂.", "From 5.64 eV to 5.71 eV, ε₁ is negative for one polarisation and positive for another. But to count as hyperbolic it has to be larger in size than ε₂ in both, and no such range is 0.05 eV wide. Within that stretch it comes nearest at 5.67 eV, where ε is 0.04 + 4.4i along a, 0.02 + 4.4i along b and −0.03 + 4.4i along c."]}, "run_times": {"this_property": ["r²SCAN single point with independent-particle optics (16 atoms, 216 k-points, 252 bands, k·p interpolation between the k-points): 12 min on 4 vCPUs (Intel Xeon)."]}}